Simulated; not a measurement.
{"formula": "KAgS2O7", "space_group": "P-1", "property": "electric field gradients and quadrupole couplings", "method": {"name": "r²SCAN", "program": "dft", "known_error": "In our tests on 74 crystals, 83 quadrupole couplings of various elements lay typically 10% from the measured ones, and within 25% four times in five, though small ones can be far off."}, "notes": ["The gradients are for atoms at rest. Vzz is the tensor's principal value of largest size. A coupling is the size of eQVzz/h, for the isotope's tabulated quadrupole moment Q (Stone, IAEA, INDC(NDS)-0833, 2021). A site's number counts its element's sites in the structure's order.", "The remaining notes are on the crystal's structure and ground state.", "r²SCAN puts Cu's and Ag's filled d levels too high, so such a compound's gap is typically 0.8 to 1.5 eV too narrow, and can close."], "caution": "Some of these results are doubtful; see the notes after them.", "values": {"sites": {"K": {"Vzz_1e21_V_per_m2": -1.33, "asymmetry": 0.79, "Vzz_axis": "at 37° to its shortest bond (to O)", "isotope": "39K", "quadrupole_coupling_size_MHz": 1.94, "highest_NQR_line_MHz": 1.07}, "Ag": {"Vzz_1e21_V_per_m2": 5.31, "asymmetry": 0.89}, "S1": {"Vzz_1e21_V_per_m2": 7.77, "asymmetry": 0.21, "isotope": "33S", "quadrupole_coupling_size_MHz": 13.0, "highest_NQR_line_MHz": 6.56}, "S2": {"Vzz_1e21_V_per_m2": 7.91, "asymmetry": 0.15, "isotope": "33S", "quadrupole_coupling_size_MHz": 13.3, "highest_NQR_line_MHz": 6.66}, "O1": {"Vzz_1e21_V_per_m2": 13.5, "asymmetry": 0.17, "isotope": "17O", "quadrupole_coupling_size_MHz": 8.35, "highest_NQR_line_MHz": 2.49}, "O2": {"Vzz_1e21_V_per_m2": 13.2, "asymmetry": 0.26, "isotope": "17O", "quadrupole_coupling_size_MHz": 8.16, "highest_NQR_line_MHz": 2.42}, "O3": {"Vzz_1e21_V_per_m2": 12.9, "asymmetry": 0.29, "isotope": "17O", "quadrupole_coupling_size_MHz": 8.0, "highest_NQR_line_MHz": 2.36}, "O4": {"Vzz_1e21_V_per_m2": 17.5, "asymmetry": 0.71, "isotope": "17O", "quadrupole_coupling_size_MHz": 10.8, "highest_NQR_line_MHz": 3.01}, "O5": {"Vzz_1e21_V_per_m2": 12.7, "asymmetry": 0.2, "isotope": "17O", "quadrupole_coupling_size_MHz": 7.84, "highest_NQR_line_MHz": 2.33}, "O6": {"Vzz_1e21_V_per_m2": 13.2, "asymmetry": 0.29, "isotope": "17O", "quadrupole_coupling_size_MHz": 8.16, "highest_NQR_line_MHz": 2.41}, "O7": {"Vzz_1e21_V_per_m2": 13.4, "asymmetry": 0.31, "isotope": "17O", "quadrupole_coupling_size_MHz": 8.28, "highest_NQR_line_MHz": 2.44}}}, "structure": {"cell": {"a": 6.049, "b": 7.298, "c": 7.278, "alpha": 98.74, "beta": 90.51, "gamma": 97.18}, "sites": [["K", "2i", 0.2071, 0.2812, 0.4386], ["Ag", "2i", 0.191, 0.1358, 0.9212], ["S", "2i", 0.2808, 0.6625, 0.8924], ["S", "2i", 0.2999, 0.7792, 0.3007], ["O", "2i", 0.1067, 0.7799, 0.8687], ["O", "2i", 0.134, 0.9059, 0.2873], ["O", "2i", 0.2341, 0.4738, 0.7962], ["O", "2i", 0.2694, 0.6244, 0.1093], ["O", "2i", 0.2529, 0.6578, 0.4386], ["O", "2i", 0.4728, 0.1294, 0.6925], ["O", "2i", 0.5029, 0.7553, 0.8687]], "relaxed_in": "r²SCAN", "starting_structure": "a guess, made by putting other elements into another crystal's structure, and relaxing or resizing it with learned potentials"}, "ground_state": {"method": "r²SCAN", "program": "dft", "energy_above_hull_meV_per_atom": 0, "magnetic_order": "none"}, "notes_on_the_results": {"notes": ["Where the asymmetry is near 1, Vzz's sign and axis say little."]}, "run_times": {"this_property": ["r²SCAN single point with electric field gradients (22 atoms, 120 k-points): 11 s on 16 vCPUs (Intel Xeon)."]}}